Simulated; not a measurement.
{"formula": "Ag2In2TeS3", "space_group": "C2", "property": "core-level binding energy in X-ray photoemission", "of": {"line": "Te 3d5/2"}, "method": {"name": "HSE06 without the valence electrons' spin–orbit coupling, with a core electron taken out of one atom in a supercell of 48 atoms, and the valence electrons relaxed (ΔSCF)", "program": "dft", "known_error": "In our tests without moments, this calculation in HSE06 put 15 measured lines of elements past Ti too low by 0.4 to 2.8 eV, so only differences between one element's crystals should be set against measurements."}, "notes": ["The hole leaves the supercell charged. The DFT code adds 0.26 eV for its periodic images, with the electrons' permittivity of 7.3 to 7.6 that it gives in r²SCAN.", "Counted from the valence band's top, an energy tells as much of that top as of the atom's charge, and a spectrum that is counted from the Fermi level would lie higher.", "If the valence band's top is mainly of the p states of Te, spin–orbit coupling would raise it, and the energy with it, by tenths of an eV.", "The energies are the calculation's own, with no measured line to set their scale. In the supercell, the DFT code's search for a lower state of the electrons was off. Satellites, vibrations and surfaces are left out.", "The remaining notes are on the crystal's structure and ground state.", "r²SCAN+rVV10 puts Cu's and Ag's filled d levels too high, so such a compound's gap is typically 0.6 to 1.1 eV too narrow, and can close."], "structure": {"cell": {"a": 13.012, "b": 5.93, "c": 6.091, "beta": 116.75}, "sites": [["Ag", "4c", 0.1423, 0, 0.8636], ["In", "4c", 0.1276, 0.4635, 0.3885], ["Te", "2a", 0, 0.7439, 0], ["S", "2b", 0, 0.2295, 0.5], ["S", "4c", 0.2488, 0.2185, 0.2667]], "relaxed_in": "r²SCAN+rVV10", "starting_structure": "a calculated one, made by putting other elements into a structure from the Materials Project or the Crystallography Open Database and relaxing it with the learned potential PET-OMat"}, "values": {"binding_energy_from_the_valence_band_top_eV": 568.92, "counted_from": "the valence band's top"}, "ground_state": {"method": "r²SCAN+rVV10", "program": "dft", "energy_above_hull_meV_per_atom": 43, "magnetic_order": "none"}, "notes_on_the_results": {"notes": ["The same calculation in plain r²SCAN gives 572.00 eV. Part of that difference is the core's own, and alike in all of the element's crystals."]}, "run_times": {"this_property": ["HSE06 single point (8 atoms, 48 k-points): 41 s on 16 vCPUs (Intel Xeon).", "r²SCAN DFPT permittivity and Born charges with their ground state (8 atoms, 147 k-points, further k-points of its own for the field's response): 2.8 min on 16 vCPUs (Intel Xeon).", "pydefect, image-charge correction: 2 s on 4 vCPUs (AMD EPYC).", "HSE06 ΔSCF core-level binding energy from a ground state and a spin-polarised core-hole run (48 atoms, 9 k-points): 46 min on 32 vCPUs (Intel Xeon).", "r²SCAN+rVV10 single point (8 atoms, 54 k-points): 21 s on 4 vCPUs (Intel Xeon).", "r²SCAN single point (8 atoms, 54 k-points): 14 s on 4 vCPUs (Intel Xeon).", "r²SCAN ΔSCF core-level binding energy from a ground state and a spin-polarised core-hole run (48 atoms, 9 k-points): 3.4 min on 16 vCPUs (Intel Xeon).", "Together these used 26 vCPU-hours."]}}